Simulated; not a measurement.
{"formula": "KNa3Ag2P2", "space_group": "Pm", "property": "effective masses", "method": {"name": "r²SCAN without spin–orbit coupling or phonons, as the bare bands' conductivity masses, averaged over each edge's carriers at 300 K", "program": "The DFT code and BoltzTraP2 26.3.1", "known_error": "In our tests against HSE06 with spin–orbit coupling, r²SCAN's mean masses were 8% off for the electrons of 12 semiconductors and 13% off for the holes of nine, which were mostly too light."}, "notes": ["A carrier's mass is the harmonic mean over directions.", "The distance to the next band is the least at one k-point, among the states within 0.1 eV of the edge.", "Coordinates of k are in the reciprocal axes of the conventional cell."], "structure": {"cell": {"a": 5.675, "b": 5.643, "c": 5.95, "beta": 101.72}, "sites": [["K", "1a", 0, 0, 0], ["Na", "1a", 0.3529, 0, 0.6557], ["Na", "1b", 0.08, 0.5, 0.3771], ["Na", "1b", 0.7189, 0.5, 0.707], ["Ag", "2c", 0.5408, 0.252, 0.1873], ["P", "1a", 0.7958, 0, 0.469], ["P", "1b", 0.2779, 0.5, 0.9051]], "relaxed_in": "r²SCAN", "starting_structure": "a calculated one from the Open Quantum Materials Database"}, "values": {"electron_mass_mₑ": 0.29, "electron_masses_by_direction_mₑ": {"along b": 0.15, "at 3° from the normal to the ab plane": 0.46, "at 3° from a": 0.73}, "electron_density_of_states_mass_mₑ": 0.35, "effective_density_of_conduction_states_at_300_K_per_cm3": 5.3e+18, "conduction_bottom_at": "Γ", "distance_to_the_next_conduction_band_eV": 0.46, "hole_mass_mₑ": 1.0, "hole_masses_by_direction_mₑ": {"along b": 0.61, "at 12° from c": 1.2, "at 12° from the normal to the bc plane": 2.2}, "hole_density_of_states_mass_mₑ": 1.4, "effective_density_of_valence_states_at_300_K_per_cm3": 4.3e+19, "valence_top_at": "zone-boundary point k = (0.5, 0, −0.5)", "distance_to_the_next_valence_band_eV": 0.07}, "ground_state": {"method": "r²SCAN", "program": "dft", "energy_above_hull_meV_per_atom": 26, "magnetic_order": "none"}, "notes_on_the_results": {"notes": ["The remaining notes are on the crystal's structure and ground state.", "At its size, the gap in r²SCAN is typically 20 to 40% too narrow, by our tests, and can be under half the real one."]}, "run_times": {"this_property": ["r²SCAN single point with band energies (8 atoms, 48 k-points, bands at 87 k-points): 22 s on 4 vCPUs (Intel Xeon).", "r²SCAN single point with band energies, 4 runs (8 atoms, 48 k-points): from 11 s (bands at 280 k-points) to 20 s (bands at 320 k-points) on 16 vCPUs (Intel Xeon), summing to 62 s.", "BoltzTraP2, band interpolation and Boltzmann transport (8 atoms, 3 bands, 588 irreducible k-points): 10 s on 4 vCPUs (AMD EPYC).", "Together these used 19 vCPU-minutes."]}}